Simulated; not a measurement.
{"material": "W(110) on TaN(10−10) (tungsten carbide structure)", "family": "metal films on conducting carbides and nitrides", "design": {"metal": "W(110)", "substrate": "theta-TaN(10-10)"}, "interface": "W(110) on TaN(10−10) (tungsten carbide structure)", "metal_structure": "bcc", "model": "A clean film on a clean face, at 0 K. It is strained to a common cell with at least six of its atoms to a layer, and never to a smaller one or a multiple of that, even where the two lattices match, so it usually meets the face at many different sites. The work of adhesion is the work to part them, or twice the metal's surface energy if that is less. The contact angle follows from it by the Young–Dupré equation.", "method": "r²SCAN+rVV10 with PAW at 450 eV, in the DFT code. The learned potential PET-MAD searched for the face's reconstruction and the film's placing, and DFT relaxed the lowest that it found, with the ceramic's lower half held and the film's outer layers rigid. There is no dipole correction. Each material's crystal and surface energy, and an insulator's band edges, were calculated once beforehand, and aren't among this design's timed runs.", "check_against_measurements": {"summary": "The work of adhesion was compared with published wetting, mostly read at second hand (Samsonov 1980, Xiao 1996, Nicholas 1998, Frage 2002, and others). Nearly all is of liquid drops, whose works were divided by 0.78, the median ratio of the liquids' measured tensions to the calculated surface energies. Only six pairs on these crystals were scored, too few for a verdict. Changes between Ag, Cu, Co and Ni on TiN were 0.89 J/m² off, against 1.68 for predicting none. The one change of substrate was 2.7 J/m² off, against a single doubtful angle for Co on ZrN, so the least change is supported only for a change of metal. On TiN and TiC, Ag, Cu, Co and Sn came out 0.5 to 1.2 J/m² too high. Pairs that reacted in the laboratory or were disputed were left out, though some are allowed here, such as Co on TiC. The angle was not scored, and the height is unchecked. Those six are all on the rock salt structure. Two that were found later, Cu on Mo₂C and Ag on Ti₂SnC, were missed by 0.1 and 0.2 J/m². The second was calculated to wet fully, so its value is just twice silver's surface energy. The other structures are unchecked, as are films of Sb, Bi and compounds.", "properties": {"work of adhesion": {"bar": "missed, with an error in a change of 1.30 J/m² where at most 0.45 was allowed, on 4 independent changes where 8 were needed", "least_change_taken_as_resolved": "1.5 J/m²"}}}, "work_of_adhesion_J_per_m2": 3.62, "work_to_part_J_per_m2": 3.62, "work_to_part_before_sides_relax_J_per_m2": 4.25, "work_to_part_by_PET_MAD_J_per_m2": 2.65, "given_back_as_sides_relax_J_per_m2": {"film": 0.23, "ceramic": 0.4}, "contact_angle_degrees": 94, "metal_surface_energy_J_per_m2": 3.91, "ceramic_surface_energy_mean_of_both_faces_J_per_m2": 2.44, "first_layer_above_highest_ceramic_atom_angstrom": 1.82, "first_layer_to_nearest_ceramic_atom": {"W–Ta": {"least_angstrom": 2.8, "mean_angstrom": 2.95, "film_atoms": 12, "film_atoms_near_the_least": 11, "near_means_within_angstrom": 0.35}, "W–N": {"least_angstrom": 2.02, "mean_angstrom": 2.23, "film_atoms": 12, "film_atoms_near_the_least": 10, "near_means_within_angstrom": 0.35}}, "in_the_top_angstrom_of_a_cell_of_the_bare_face": "1 N and 1 Ta", "area_angstrom2": 84.4, "film_principal_strains": [0.0014, -0.0063], "angle_as_laid_between_film_shortest_in_plane_bond_and_face_shortest_repeat_degrees": 45.5, "k_mesh": [3, 3, 1], "crystals": ["TaN is indexed in P-6m2, with a = 2.930 Å, c = 2.880 Å, as DFT relaxed it. It started from the Crystallography Open Database's entry 1538016, which PET-MAD relaxed first."], "structure_relaxed_by_PET_MAD": {"cell_angstrom": [[-5.86, -5.76, 0.0], [5.86, -8.64, 0.0], [0.0, 0.0, 28.314]], "elements": ["Ta", "Ta", "Ta", "Ta", "Ta", "Ta", "Ta", "Ta", "Ta", "Ta", "N", "N", "N", "N", "N", "N", "N", "N", "N", "N", "Ta", "Ta", "Ta", "Ta", "Ta", "Ta", "Ta", "Ta", "Ta", "Ta", "N", "N", "N", "N", "N", "N", "N", "N", "N", "N", "Ta", "Ta", "Ta", "Ta", "Ta", "Ta", "Ta", "Ta", "Ta", "Ta", "N", "N", "N", "N", "N", "N", "N", "N", "N", "N", "Ta", "Ta", "Ta", "Ta", "Ta", "Ta", "Ta", "Ta", "Ta", "Ta", "N", "N", "N", "N", "N", "N", "N", "N", "N", "N", "W", "W", "W", "W", "W", "W", "W", "W", "W", "W", "W", "W", "W", "W", "W", "W", "W", "W", "W", "W", "W", "W", "W", "W", "W", "W", "W", "W", "W", "W", "W", "W", "W", "W", "W", "W", "W", "W", "W", "W", "W", "W", "W", "W", "W", "W", "W", "W"], "positions_angstrom": [[4.371, -7.217, 5.958], [1.441, -10.097, 5.958], [-1.488, -10.097, 5.958], [1.441, -4.337, 5.958], [1.441, -7.217, 5.958], [-1.488, -7.217, 5.958], [-4.418, -7.217, 5.958], [-1.488, -4.337, 5.958], [1.441, -12.977, 5.958], [4.371, -10.097, 5.958], [-0.025, -11.538, 5.5], [2.905, -8.658, 5.5], [-0.025, -8.658, 5.5], [-2.955, -8.658, 5.5], [2.905, -5.778, 5.5], [-0.025, -5.778, 5.5], [-2.955, -5.778, 5.5], [-0.025, -2.898, 5.5], [2.905, -11.538, 5.5], [5.835, -8.658, 5.5], [0.0, -11.521, 8.303], [2.93, -8.641, 8.303], [0.0, -8.641, 8.303], [-2.93, -8.641, 8.303], [2.93, -5.761, 8.303], [0.0, -5.761, 8.303], [-2.93, -5.761, 8.303], [0.0, -2.881, 8.303], [-2.93, -2.881, 8.303], [0.0, -0.001, 8.303], [-1.465, -10.08, 9.175], [1.465, -7.2, 9.175], [-1.465, -7.2, 9.175], [-4.395, -7.2, 9.175], [1.465, -4.32, 9.175], [-1.465, -4.32, 9.175], [-4.395, -4.32, 9.175], [-1.465, -1.44, 9.175], [1.465, -10.08, 9.175], [4.395, -7.2, 9.175], [-1.464, -11.522, 10.853], [1.458, -8.64, 10.863], [-1.464, -8.64, 10.862], [1.475, -2.88, 10.862], [1.467, -5.76, 10.857], [-1.463, -5.758, 10.852], [-4.392, -5.761, 10.86], [-1.461, -2.877, 10.854], [1.466, -11.519, 10.86], [4.395, -8.642, 10.854], [-0.003, -10.092, 11.702], [2.916, -7.204, 11.685], [-0.003, -7.202, 11.699], [-2.922, -7.192, 11.702], [-2.922, -10.082, 11.698], [0.018, -4.32, 11.683], [-2.934, -4.308, 11.689], [0.02, -1.448, 11.69], [2.915, -10.075, 11.69], [0.009, -12.975, 11.69], [-0.005, -11.537, 13.406], [2.927, -8.63, 13.434], [-0.016, -8.64, 13.424], [-2.915, -8.639, 13.425], [2.931, -5.763, 13.417], [0.001, -5.754, 13.416], [-2.924, -5.741, 13.405], [0.007, -2.89, 13.432], [-2.915, -2.878, 13.427], [-0.012, -0.001, 13.427], [-1.444, -10.094, 14.202], [1.384, -7.177, 14.248], [-1.488, -7.184, 14.204], [-4.332, -7.218, 14.25], [1.537, -4.349, 14.23], [-1.418, -4.335, 14.033], [-4.392, -4.319, 14.252], [-1.462, -1.44, 14.004], [1.404, -10.061, 14.249], [4.353, -7.184, 14.033], [-0.01, -10.613, 16.071], [-1.855, -12.787, 16.072], [0.533, -13.859, 16.189], [2.958, -15.299, 16.071], [-3.871, -14.634, 16.119], [-1.457, -15.834, 16.042], [0.961, -17.038, 16.12], [3.404, -18.345, 16.117], [-3.447, -17.816, 16.19], [-1.057, -18.881, 16.072], [1.475, -20.149, 16.009], [-0.45, -21.96, 16.108], [-0.244, -9.215, 18.333], [-2.2, -11.159, 18.326], [0.233, -12.337, 18.336], [2.714, -13.574, 18.337], [-4.129, -13.073, 18.357], [-1.7, -14.274, 18.357], [0.741, -15.482, 18.328], [3.194, -16.694, 18.332], [-3.653, -16.189, 18.328], [-1.212, -17.397, 18.358], [1.217, -18.598, 18.359], [-0.711, -20.511, 18.327], [0.008, -10.795, 20.578], [-1.945, -12.715, 20.578], [0.496, -13.915, 20.578], [2.938, -15.115, 20.578], [-3.898, -14.635, 20.578], [-1.457, -15.835, 20.578], [0.985, -17.035, 20.578], [3.426, -18.235, 20.578], [-3.41, -17.755, 20.578], [-0.969, -18.955, 20.578], [1.473, -20.155, 20.578], [-0.48, -22.075, 20.578], [-0.236, -9.235, 22.814], [-2.189, -11.155, 22.814], [0.252, -12.355, 22.814], [2.694, -13.555, 22.814], [-4.143, -13.075, 22.814], [-1.701, -14.275, 22.814], [0.74, -15.475, 22.814], [3.182, -16.675, 22.814], [-3.654, -16.195, 22.814], [-1.213, -17.395, 22.814], [1.229, -18.595, 22.814], [-0.724, -20.515, 22.814]]}, "structure_relaxed_by_DFT": {"cell_angstrom": [[-5.86, -5.76, 0.0], [5.86, -8.64, 0.0], [0.0, 0.0, 28.314]], "elements": ["Ta", "Ta", "Ta", "Ta", "Ta", "Ta", "Ta", "Ta", "Ta", "Ta", "N", "N", "N", "N", "N", "N", "N", "N", "N", "N", "Ta", "Ta", "Ta", "Ta", "Ta", "Ta", "Ta", "Ta", "Ta", "Ta", "N", "N", "N", "N", "N", "N", "N", "N", "N", "N", "Ta", "Ta", "Ta", "Ta", "Ta", "Ta", "Ta", "Ta", "Ta", "Ta", "N", "N", "N", "N", "N", "N", "N", "N", "N", "N", "Ta", "Ta", "Ta", "Ta", "Ta", "Ta", "Ta", "Ta", "Ta", "Ta", "N", "N", "N", "N", "N", "N", "N", "N", "N", "N", "W", "W", "W", "W", "W", "W", "W", "W", "W", "W", "W", "W", "W", "W", "W", "W", "W", "W", "W", "W", "W", "W", "W", "W", "W", "W", "W", "W", "W", "W", "W", "W", "W", "W", "W", "W", "W", "W", "W", "W", "W", "W", "W", "W", "W", "W", "W", "W"], "positions_angstrom": [[4.371, -7.217, 5.958], [1.441, -10.097, 5.958], [-1.488, -10.097, 5.958], [1.441, -4.337, 5.958], [1.441, -7.217, 5.958], [-1.488, -7.217, 5.958], [-4.418, -7.217, 5.958], [-1.488, -4.337, 5.958], [1.441, -12.977, 5.958], [4.371, -10.097, 5.958], [-0.025, -11.538, 5.5], [2.905, -8.658, 5.5], [-0.025, -8.658, 5.5], [-2.955, -8.658, 5.5], [2.905, -5.778, 5.5], [-0.025, -5.778, 5.5], [-2.955, -5.778, 5.5], [-0.025, -2.898, 5.5], [2.905, -11.538, 5.5], [5.835, -8.658, 5.5], [0.0, -11.521, 8.303], [2.93, -8.641, 8.303], [0.0, -8.641, 8.303], [-2.93, -8.641, 8.303], [2.93, -5.761, 8.303], [0.0, -5.761, 8.303], [-2.93, -5.761, 8.303], [0.0, -2.881, 8.303], [-2.93, -2.881, 8.303], [0.0, -0.001, 8.303], [-1.465, -10.08, 9.175], [1.465, -7.2, 9.175], [-1.465, -7.2, 9.175], [-4.395, -7.2, 9.175], [1.465, -4.32, 9.175], [-1.465, -4.32, 9.175], [-4.395, -4.32, 9.175], [-1.465, -1.44, 9.175], [1.465, -10.08, 9.175], [4.395, -7.2, 9.175], [-1.465, -11.521, 10.853], [1.46, -8.64, 10.857], [-1.464, -8.64, 10.859], [1.472, -2.88, 10.856], [1.466, -5.76, 10.851], [-1.463, -5.759, 10.852], [-4.392, -5.76, 10.858], [-1.465, -2.879, 10.849], [1.464, -11.519, 10.858], [4.396, -8.64, 10.85], [0.0, -10.088, 11.71], [2.913, -7.195, 11.696], [-0.001, -7.202, 11.708], [-2.928, -7.192, 11.71], [-2.927, -10.077, 11.707], [0.018, -4.324, 11.694], [-2.933, -4.308, 11.694], [0.014, -1.44, 11.695], [2.917, -10.079, 11.695], [0.005, -12.97, 11.694], [-0.005, -11.538, 13.403], [2.935, -8.64, 13.406], [-0.009, -8.644, 13.409], [-2.92, -8.637, 13.41], [2.933, -5.758, 13.4], [-0.002, -5.76, 13.399], [-2.922, -5.741, 13.402], [-0.002, -2.879, 13.404], [-2.912, -2.883, 13.416], [-0.014, 0.005, 13.417], [-1.443, -10.085, 14.173], [1.409, -7.2, 14.221], [-1.487, -7.193, 14.175], [-4.336, -7.208, 14.225], [1.514, -4.327, 14.206], [-1.418, -4.341, 14.01], [-4.392, -4.319, 14.245], [-1.462, -1.439, 13.982], [1.409, -10.07, 14.225], [4.351, -7.177, 14.01], [-0.004, -10.612, 16.047], [-1.854, -12.788, 16.025], [0.532, -13.874, 16.178], [2.952, -15.304, 16.045], [-3.912, -14.596, 16.044], [-1.459, -15.837, 16.0], [1.001, -17.078, 16.043], [3.417, -18.361, 16.09], [-3.446, -17.803, 16.179], [-1.061, -18.883, 16.025], [1.473, -20.15, 16.026], [-0.461, -21.947, 16.081], [-0.245, -9.225, 18.294], [-2.183, -11.167, 18.291], [0.236, -12.35, 18.297], [2.71, -13.564, 18.297], [-4.13, -13.068, 18.311], [-1.709, -14.284, 18.297], [0.743, -15.49, 18.29], [3.193, -16.687, 18.294], [-3.657, -16.184, 18.291], [-1.205, -17.39, 18.298], [1.218, -18.606, 18.311], [-0.73, -20.507, 18.289], [0.008, -10.797, 20.537], [-1.945, -12.717, 20.537], [0.497, -13.917, 20.537], [2.938, -15.117, 20.537], [-3.898, -14.637, 20.537], [-1.457, -15.837, 20.537], [0.985, -17.037, 20.537], [3.426, -18.237, 20.537], [-3.41, -17.757, 20.537], [-0.968, -18.957, 20.537], [1.473, -20.157, 20.537], [-0.48, -22.077, 20.537], [-0.236, -9.237, 22.773], [-2.189, -11.157, 22.773], [0.252, -12.357, 22.773], [2.694, -13.557, 22.773], [-4.142, -13.077, 22.773], [-1.701, -14.277, 22.773], [0.741, -15.477, 22.773], [3.182, -16.677, 22.773], [-3.654, -16.197, 22.773], [-1.212, -17.397, 22.773], [1.229, -18.597, 22.773], [-0.724, -20.517, 22.773]]}, "run_times": ["search of a film's placings with PET-MAD (128 atoms): 98 s on 16 vCPUs (AMD EPYC).", "r²SCAN+rVV10 relaxation of a slab, 5 runs (48 to 128 atoms): 29 to 357 s each on 16 vCPUs (AMD EPYC, Intel Xeon)."]}